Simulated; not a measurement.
{"formula": "HfTiZn4", "space_group": "F-43m", "property": "magnetic moments under pressure", "method": {"name": "r²SCAN, from cells of slightly less and more volume with the shape and atoms relaxed, at 0 K", "program": "dft", "known_error": "In our tests of r²SCAN on three strongly magnetic metals, the net moment's fall with pressure was within 12% of the measured one in two of them, but three times too small in YFe₂, and in 29 crystals whose d ln m/d ln V was 1 or more, another meta-GGA found no magnetic order in half, and typically differed by a factor of two in the rest."}, "notes": ["The values leave out spin–orbit coupling.", "The remaining notes are on the crystal's structure and ground state.", "r²SCAN can give a metal moments that are too large, or that the real one lacks, and can choose the wrong order."], "structure": {"cell": {"a": 7.186}, "sites": [["Hf", "4a", 0, 0, 0], ["Ti", "4c", 0.25, 0.25, 0.25], ["Zn", "16e", 0.6249, 0.6249, 0.6249]], "relaxed_in": "r²SCAN", "starting_structure": "a calculated one from the Alexandria database"}, "values": {"log_moment_slope_with_log_volume": 0.33, "hydrostatic_bulk_modulus_GPa": 120}, "ground_state": {"method": "r²SCAN", "program": "dft", "energy_above_hull_meV_per_atom": 0, "magnetic_order": "ferromagnetic"}, "notes_on_the_results": {"notes": ["With 2% less and more volume (steps of 0.02 in ln V), and the shape and atoms relaxed, in the same magnetic order, the pressure changes by +2.50 and −2.29 GPa, which is a bulk modulus of 120 GPa.", "The integral of the spin density's size, which is 0.44 μB per atom, changes by −0.64% when squeezed and by +0.69% when stretched, so d ln m/d ln V is 0.33. The net moment changes by −0.010 and +0.011 μB per formula unit."]}, "run_times": {"this_property": ["r²SCAN relaxation in a fixed cell, 3 runs (6 atoms, 1,024 k-points, spin-polarised): from 8 s (1 step) to 13 s (3 steps) on 16 vCPUs (AMD EPYC), summing to 30 s."]}}